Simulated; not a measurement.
{"formula": "ZnGeP2", "space_group": "P-4m2", "property": "lattice thermal conductivity", "of": {"temperature_K": 300}, "method": {"name": "the phonons' Boltzmann equation with three-phonon, four-phonon and isotope scattering, and wave-like tunnelling between branches, on forces from r²SCAN", "program": "The DFT code, phono3py 4.13 and FourPhonon 1.3, with our own scripts for the force constants", "known_error": "In our test of r²SCAN near 300 K on 44 crystals that are bonded in three dimensions, it lay typically 13% above single crystals' measured values and 50% above polycrystals', and one in ten was off by a factor of 2."}, "notes": ["The crystal is taken as perfectly ordered, and any mixing of its elements on one kind of site, as in a solid solution, would usually lower the conductivity, and greatly if their masses differ widely.", "The conductivity is a mean over directions, for the perfect lattice as it is at 0 K, whether or not that survives to this temperature.", "The force constants were fitted to the forces in 128 randomly displaced supercells, with Born charges found by perturbation theory with r²SCAN.", "The strongest bonds set the cubic forces' share, which says little of a loosely held atom.", "The carriers' medians are weighted by the heat that each mode carries, and that of the free path needn't be the product of the other two. These medians follow whichever modes still carry the heat, so more scattering can raise them.", "Branches are counted from the lowest at each wavevector.", "The phonons' mesh has 3,757 wavevectors, and a listed mode's share of the heat is that of all its equivalent wavevectors together. The modes nearest Γ also stand for the longer waves that the mesh misses, so their shares, and those of the lowest frequencies, depend on the mesh.", "The grains' walls are taken to scatter every phonon. The values by axis within one grain have the bulk crystal's tunnelling.", "Wavevectors q are in the reciprocal axes of the conventional cell."], "caution": "The crystal's structure or ground state is in some doubt; see the notes after the results.", "values": {"conductivity_W_per_m_K": 51, "conductivity_by_axis_W_per_m_K": {"a": 54, "b": 54, "c": 45}, "isotopically_pure_conductivity_W_per_m_K": 58, "conductivity_in_100_nm_grains_W_per_m_K": 15, "conductivity_by_axis_within_one_100_nm_grain_W_per_m_K": {"a": 16, "b": 16, "c": 12}, "frequency_below_which_heat_is_carried_in_100_nm_grains_cm-1": {"50%": 91, "90%": 165}, "percent_of_heat_by_the_lowest_three_branches_in_100_nm_grains": 72, "lattice_thermal_diffusivity_mm2_per_s": 28, "isochoric_heat_capacity_MJ_per_m3_K": 1.83, "heat_carriers": {"median_free_path_nm": 490, "median_speed_km_per_s": 3.1, "median_lifetime_ps": 140, "percent_of_heat_capacity_that_carries_half_the_heat": 1.3}, "frequency_below_which_heat_is_carried_cm-1": {"50%": 65, "90%": 113}, "percent_of_heat_by_frequency_cm-1": {"0 to 20": 3, "20 to 40": 13, "40 to 60": 27, "60 to 80": 28, "80 to 100": 13, "100 to 120": 7, "120 to 140": 3, "140 to 160": 2, "over 160": 4}, "percent_of_heat_by_branch": {"1": 33, "2": 29, "3": 26, "4": 4, "5": 6, "6": 1, "7 to 12": 1}, "modes_that_carry_the_most_heat": [{"branch": 1, "at": "q = (1/17, 0, 0)", "equivalent_wavevectors": 4, "frequency_cm-1": 15, "speed_km_per_s": 2.8, "lifetime_ps": 1400, "percent_of_heat": 2.3}, {"branch": 3, "at": "q = (1/17, 0, 1/13)", "equivalent_wavevectors": 8, "frequency_cm-1": 45, "speed_km_per_s": 6.4, "lifetime_ps": 160, "percent_of_heat": 2.3}, {"branch": 3, "at": "q = (1/17, 1/17, 1/13)", "equivalent_wavevectors": 8, "frequency_cm-1": 53, "speed_km_per_s": 5.8, "lifetime_ps": 210, "percent_of_heat": 2.2}, {"branch": 3, "at": "q = (1/17, 0, 0)", "equivalent_wavevectors": 4, "frequency_cm-1": 33, "speed_km_per_s": 6.2, "lifetime_ps": 260, "percent_of_heat": 2.1}, {"branch": 3, "at": "q = (1/17, 1/17, 0)", "equivalent_wavevectors": 4, "frequency_cm-1": 41, "speed_km_per_s": 5.6, "lifetime_ps": 380, "percent_of_heat": 2.1}, {"branch": 3, "at": "q = (1/17, 0, 2/13)", "equivalent_wavevectors": 8, "frequency_cm-1": 65, "speed_km_per_s": 5.9, "lifetime_ps": 180, "percent_of_heat": 1.8}, {"branch": 1, "at": "q = (1/17, 0, 1/13)", "equivalent_wavevectors": 8, "frequency_cm-1": 22, "speed_km_per_s": 3.1, "lifetime_ps": 500, "percent_of_heat": 1.7}, {"branch": 3, "at": "q = (2/17, 1/17, 1/13)", "equivalent_wavevectors": 16, "frequency_cm-1": 75, "speed_km_per_s": 5.7, "lifetime_ps": 92, "percent_of_heat": 1.6}], "heat_capacity_weighted_anharmonic_linewidth_percent_of_frequency": 0.61, "cubic_forces_at_classical_thermal_displacements_percent_of_harmonic": 15, "four_phonon_percent_of_heat_carrying_phonons_scattering": 11, "tunnelling_percent_of_conductivity": 0}, "measured": ["Measured on ZnGeP2 (chalcopyrite, I-42d): thermal conductivity 0.35 W/(cm K) (single crystal).", "Measured on ZnGeP2 (I-42d): thermal conductivity 35 W/(m K) (single crystal, in the basal plane).", "Measured on ZnGeP2 (chalcopyrite, I-42d): thermal conductivity 36 W/(m K) (single crystal, along c).", "Measured on ZnGeP2 (chalcopyrite, I-42d): thermal conductivity 36 W/(m K) (single crystal).", "Measured on ZnGeP2 (I-42d): thermal conductivity 35 W/(m K) (in the basal plane, 300 K).", "Measured on ZnGeP2 (I-42d): thermal conductivity 36 W/(m K) (along c, 300 K)."], "structure": {"cell": {"a": 3.806, "c": 5.483}, "sites": [["Zn", "1a", 0, 0, 0], ["Ge", "1c", 0.5, 0.5, 0.5], ["P", "2g", 0, 0.5, 0.247]], "relaxed_in": "r²SCAN", "starting_structure": "a calculated one from the Materials Project"}, "ground_state": {"method": "r²SCAN", "program": "dft", "energy_above_hull_meV_per_atom": 28, "magnetic_order": "none"}, "notes_on_the_results": {"notes": ["The conductivity would be 13% higher without four-phonon scattering, and 2% lower in the relaxation-time approximation.", "Our own correction for the longest sound waves, which phono3py's mesh samples poorly, gives 8% of the conductivity.", "By the fitted force constants, the lowest optical mode at Γ is 100 cm⁻¹, moving the atoms mostly perpendicular to c, with 43% of its kinetic energy on Zn, 36% on Ge and 21% on P; and the lowest mode of the waves that double the cell, at R, is 72 cm⁻¹, moving the atoms mostly perpendicular to c, with 75% of its kinetic energy on Zn and 25% on P.", "A separate calculation of its harmonic spectrum, by frozen waves, found no imaginary mode at its own wavevectors.", "The remaining notes are on the crystal's structure and ground state.", "The crystal lies 28 meV per atom above another structure of this formula, a measured one (COD 2310649) in space group I-42d.", "In r²SCAN, a gap as narrow as this crystal's is often half the real one, or less."]}, "run_times": {"this_property": ["Drawing of randomly displaced supercells: 1 s on 4 vCPUs (AMD EPYC).", "r²SCAN single point, 124 runs: from 9 s (16 atoms, 18 k-points) to 31 s (28 atoms, 18 k-points) on 4 vCPUs (AMD EPYC), summing to 37 min.", "r²SCAN single point, 8 runs: from 7 s (28 atoms, 20 k-points) to 20 s (32 atoms, 3×3×3 k-mesh) on 16 vCPUs (AMD EPYC), summing to 1.7 min.", "r²SCAN DFPT permittivity and Born charges with their ground state (4 atoms, 490 k-points, further k-points of its own for the field's response): 62 s on 4 vCPUs (AMD EPYC).", "phono3py and FourPhonon, phonon Boltzmann transport with three-phonon scattering and randomly sampled four-phonon processes, after a fit of force constants to given forces (4 atoms, 3,757 three-phonon q-points): 2.7 min on 16 vCPUs (AMD EPYC).", "Together these used 3.7 vCPU-hours."]}}